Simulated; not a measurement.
{"formula": "Ca4Au5Zn2", "space_group": "P2/m", "property": "plasma frequency and Fermi velocity", "method": {"name": "r²SCAN", "program": "The DFT code and BoltzTraP2 26.3.1", "known_error": "In our tests on 28 metals, its plasma frequencies missed the measured ones by 13% in the median and were mostly too high, most of all in the magnets Fe and FeSn, at 1.7 and 2.6 times the measured."}, "notes": ["BoltzTraP2 interpolated the bands from 4607 irreducible k-points. The sums over the Fermi surface are at 300 K, without spin–orbit coupling. The plasma frequency is Drude's, unscreened. All electrons are taken to have one mean free path λ, which isn't calculated. Correlations that make electrons heavier are left out."], "values": {"plasma_frequency_eV": 4.46, "rms_fermi_velocity_1e5_m_per_s": 6.57, "resistivity_times_mean_free_path_1e-16_ohm_m2": 17.7, "lowest_plasma_frequency_eV": 3.91, "highest_plasma_frequency_eV": 4.86, "resistivity_times_mean_free_path_along_best_axis_1e-16_ohm_m2": 15.8, "resistivity_times_mean_free_path_along_worst_axis_1e-16_ohm_m2": 21.0}, "structure": {"cell": {"a": 7.399, "b": 4.01, "c": 8.441, "beta": 90.99}, "sites": [["Ca", "2m", 0.2248, 0, 0.372], ["Ca", "2m", 0.2735, 0, 0.8742], ["Au", "1b", 0, 0.5, 0], ["Au", "2n", 0.0853, 0.5, 0.6515], ["Au", "2n", 0.3701, 0.5, 0.1279], ["Zn", "2n", 0.4272, 0.5, 0.6271]], "relaxed_in": "r²SCAN", "starting_structure": "a calculated one from the Alexandria database"}, "ground_state": {"method": "r²SCAN", "program": "dft", "energy_above_hull_meV_per_atom": 70, "magnetic_order": "none"}, "notes_on_the_results": {"notes": ["The plasma frequency is 4.86 eV along b, 4.55 at 6° from the normal to the bc plane and 3.91 at 6° from c, with a root mean square of 4.46. On their own k-mesh, these sums have 0.40 states per eV and atom at the Fermi level.", "The resistivity times λ is 15.8 × 10⁻¹⁶ Ω m² along b, 16.9 at 14° from the normal to the bc plane and 21.0 at 14° from c, with a harmonic mean of 17.7."]}, "run_times": {"this_property": ["r²SCAN single point with band energies, 14 runs (11 atoms, 192 k-points): from 9 s (bands at 91 k-points) to 52 s (bands at 921 k-points) on 16 vCPUs, summing to 7.4 min.", "BoltzTraP2, band interpolation and Boltzmann transport, 4 runs (11 atoms, 7 bands): from 8 s (91 irreducible k-points) to 18 s (1,656 irreducible k-points) on 4 vCPUs (Intel Xeon), summing to 45 s.", "BoltzTraP2, band interpolation and Boltzmann transport (11 atoms, 7 bands, 4,607 irreducible k-points): 55 s on 32 vCPUs (Intel Xeon).", "Together these used 2.5 vCPU-hours."]}}